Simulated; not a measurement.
{"formula": "Ba2PdCrO6", "space_group": "P-3m1", "property": "effective masses", "method": {"name": "r²SCAN without spin–orbit coupling or phonons, as the bare bands' conductivity masses, averaged over each edge's carriers at 300 K", "program": "The DFT code and BoltzTraP2 26.3.1", "known_error": "We have no test on magnets or on bands as narrow as its holes', whose masses depend strongly on the functional, and whose real carriers often hop as small polarons."}, "notes": ["A carrier's mass is the harmonic mean over directions.", "The distance to the next band is the least at one k-point, among the states within 0.1 eV of the edge.", "A density-of-states mass is that of one band with both spins which would hold as many carriers.", "The moments are held in their order, which a real crystal may have lost at 300 K. Another order, even of nearly the same energy, can halve or double a heavy mass.", "The remaining notes are on the crystal's structure and ground state.", "r²SCAN can choose the wrong magnetic order, or give one to a crystal that really has none."], "caution": "Some of these results are doubtful; see the notes after them.", "values": {"electron_mass_mₑ": 2.1, "electron_masses_by_direction_mₑ": {"in the ab plane": 4.8, "along c": 1.0}, "electron_density_of_states_mass_mₑ": 1.6, "effective_density_of_conduction_states_at_300_K_per_cm3": 5.3e+19, "conduction_bottom_at": "A", "distance_to_the_next_conduction_band_of_its_spin_eV": 1.28, "distance_to_the_conduction_bottom_of_the_other_spin_eV": 1.24, "hole_mass_mₑ": 5.5, "hole_masses_by_direction_mₑ": {"in the ab plane": 6.3, "along c": 4.4}, "hole_density_of_states_mass_mₑ": 7.4, "effective_density_of_valence_states_at_300_K_per_cm3": 5.1e+20, "valence_top_at": "M", "distance_to_the_next_valence_band_of_its_spin_eV": 0.0, "distance_to_the_valence_top_of_the_other_spin_eV": 1.02}, "structure": {"cell": {"a": 5.739, "c": 4.968}, "sites": [["Ba", "2d", "1/3", "2/3", 0.2452], ["Pd", "1a", 0, 0, 0], ["Cr", "1b", 0, 0, 0.5], ["O", "6i", 0.1531, 0.8469, 0.7377]], "relaxed_in": "r²SCAN", "starting_structure": "a calculated one from the Alexandria database"}, "ground_state": {"method": "r²SCAN", "program": "dft", "energy_above_hull_meV_per_atom": 160, "magnetic_order": "ferromagnetic", "kind_of_order_is_decided_in_this_method": false}, "notes_on_the_results": {"notes": ["The gap of these bands, 0.18 eV, is well under HSE06's, 2.12, but HSE06 can overstate the gaps of such compounds, so either may be the nearer.", "The real crystal may be a metal, without these band edges.", "The remaining notes are on the crystal's structure and ground state.", "The magnetic order is undecided, since the lowest states are too close to rank with confidence.", "The gap depends on the order: in r²SCAN and on the same k-points, another state, with opposed spins and no net moment, has a gap that is 0.11 eV wider.", "Without a U, the gap in r²SCAN of a compound with moments on an open d shell can be several times too narrow."]}, "run_times": {"this_property": ["r²SCAN single point with band energies, 5 runs (10 atoms, 384 k-points, spin-polarised): from 12 s (bands at 56 k-points) to 22 s (bands at 320 k-points) on 16 vCPUs (AMD EPYC), summing to 86 s.", "BoltzTraP2, band interpolation and Boltzmann transport (10 atoms, 3 bands, 289 irreducible k-points): 7 s on 4 vCPUs (AMD EPYC).", "Together these used 23 vCPU-minutes."]}}